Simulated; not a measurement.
{"formula": "PdSnSe4", "space_group": "C2/m", "property": "Seebeck coefficient against doping and temperature", "of": {"carriers": "electrons"}, "method": {"name": "Boltzmann equation at a constant relaxation time, on HSE06's bands with spin–orbit coupling, as our own script fitted them to its levels and r²SCAN's", "program": "The DFT code and BoltzTraP2 26.3.1", "known_error": "In our tests on five undoped semimetals at 300 K, it had the wrong sign in two, and missed the measured coefficients by 8 to 79 μV/K, while it gave another, Fe₂VAl, a false gap of about 1 eV. In later tests with the DFT code on ScAs and WSi₂, whose bands overlap by over 1 eV, it had the right signs, and missed their small coefficients by up to 7 μV/K. In our tests on 16 doped crystals with gaps under 1 eV in r²SCAN, it missed 66 measured coefficients by 20 μV/K in the median, and nine in ten by under 70."}, "notes": ["BoltzTraP2 interpolated the bands from 690 k-points that symmetry leaves distinct, and misses further points near the edges by about 4 meV.", "The undoped values hang on the gap, and the coefficient above all on the assumption that electrons and holes have the same relaxation time. At 300 K they hold only for a perfect crystal, since a real one's defects can outnumber so few carriers.", "Each mass is that of one parabolic band with as many electrons and the same conductivity or Seebeck coefficient. Those are of the electrons alone, and count the undoped crystal's own among them.", "The values without an axis are for grains of all orientations side by side. In so low a symmetry the axes are the conductivity's principal ones, which are found anew at each doping and temperature.", "While one sign of carrier conducts, the coefficient depends on how the relaxation time changes with energy, and not on its length. The second set of values has scattering in proportion to the density of states, which in doped crystals missed measurements by more, nearly always falling short, and sometimes had the wrong sign.", "Doping only moves the Fermi level in the static crystal's bands, which is crude at 10²¹ per cm³. Phonon drag and polarons are left out, and whether the crystal can be so doped or so heated isn't calculated."], "caution": "Some of these results are doubtful; see the notes after them.", "values": {"net_doping_per_cm3": [1e+18, 1e+19, 1e+20, 1e+21], "seebeck_coefficient_microvolt_per_K": {"300 K": [-557, -362, -178, -75], "600 K": [-53, -392, -283, -128], "900 K": [14, -83, -313, -165]}, "seebeck_coefficient_with_scattering_by_density_of_states_microvolt_per_K": {"300 K": [-476, -304, -120, -10], "600 K": [283, 48, -188, -47], "900 K": [204, 208, -23, -83]}, "seebeck_coefficient_by_axis_microvolt_per_K": {"best conducting": {"300 K": [-564, -368, -184, -74], "600 K": [72, -442, -286, -126], "900 K": [105, 30, -328, -161]}, "second": {"300 K": [-545, -351, -165, -62], "600 K": [-272, -327, -261, -114], "900 K": [-136, -233, -274, -152]}, "third": {"300 K": [-571, -379, -200, -104], "600 K": [15, -401, -328, -164], "900 K": [28, -74, -351, -199]}}, "conductivity_over_relaxation_time_1e18_per_ohm_m_s": {"300 K": [0.06, 0.6, 5.8, 44], "600 K": [0.3, 0.56, 4.8, 39], "900 K": [1.6, 1.5, 4.1, 33]}, "conductivity_over_relaxation_time_by_axis_1e18_per_ohm_m_s": {"best conducting": {"300 K": [0.086, 0.86, 8.5, 69], "600 K": [0.46, 0.81, 7.3, 60], "900 K": [2.4, 2.1, 6.1, 51]}, "second": {"300 K": [0.076, 0.76, 7.0, 42], "600 K": [0.31, 0.66, 5.2, 37], "900 K": [1.5, 1.7, 4.2, 31]}, "third": {"300 K": [0.017, 0.17, 1.7, 20], "600 K": [0.14, 0.22, 1.9, 19], "900 K": [0.81, 0.77, 2.0, 18]}}, "undoped_seebeck_coefficient_microvolt_per_K": {"300 K": 82, "600 K": 31, "900 K": 25}, "undoped_seebeck_coefficient_with_scattering_by_density_of_states_microvolt_per_K": {"300 K": 519, "600 K": 283, "900 K": 202}, "undoped_seebeck_coefficient_by_axis_microvolt_per_K": {"best conducting": {"300 K": 228, "600 K": 139, "900 K": 112}, "second": {"300 K": -302, "600 K": -190, "900 K": -124}, "third": {"300 K": 267, "600 K": 94, "900 K": 38}}, "undoped_conductivity_over_relaxation_time_1e18_per_ohm_m_s": {"300 K": 0.0048, "600 K": 0.31, "900 K": 1.6}, "undoped_conductivity_over_relaxation_time_by_axis_1e18_per_ohm_m_s": {"best conducting": {"300 K": 0.0081, "600 K": 0.5, "900 K": 2.4}, "second": {"300 K": 0.0041, "600 K": 0.29, "900 K": 1.5}, "third": {"300 K": 0.0022, "600 K": 0.15, "900 K": 0.82}}, "undoped_carriers_of_each_sign_per_cm3": {"300 K": 3e+16, "600 K": 2.3e+18, "900 K": 1.3e+19}, "fermi_level_above_the_conduction_band_bottom_eV": {"300 K": [-0.1, -0.04, 0.03, 0.17], "600 K": [-0.22, -0.15, -0.03, 0.14], "900 K": [-0.27, -0.24, -0.11, 0.1]}, "conductivity_mass_in_electron_masses": {"300 K": [0.47, 0.47, 0.49, 0.65], "600 K": [0.57, 0.58, 0.59, 0.73], "900 K": [0.71, 0.71, 0.73, 0.84]}, "seebeck_mass_in_electron_masses": {"300 K": [1.7, 1.7, 1.7, 2.6], "600 K": [2.0, 2.0, 2.1, 2.5], "900 K": [2.2, 2.2, 2.2, 2.4]}, "highest_power_factor_over_relaxation_time_1e10_W_per_m_K2_s": {"300 K": 24, "600 K": 64, "900 K": 91}, "doping_at_that_power_factor_per_cm3": {"300 K": 1e+21, "600 K": 9e+20, "900 K": 1e+21}, "seebeck_coefficient_at_that_power_factor_microvolt_per_K": {"300 K": -75, "600 K": -135, "900 K": -165}, "with_a_coefficient_of_at_least_100_microvolt_per_K": {"highest_power_factor_over_relaxation_time_1e10_W_per_m_K2_s": {"300 K": 21}, "doping_at_that_power_factor_per_cm3": {"300 K": 4e+20}, "seebeck_coefficient_at_that_power_factor_microvolt_per_K": {"300 K": -100}}, "gap_of_these_bands_eV": 0.32}, "structure": {"cell": {"a": 11.631, "b": 3.782, "c": 6.48, "beta": 100.63}, "sites": [["Pd", "2a", 0, 0, 0], ["Sn", "2d", 0, 0.5, 0.5], ["Se", "4i", 0.1317, 0, 0.3571], ["Se", "4i", 0.3784, 0, 0.1062]], "relaxed_in": "r²SCAN+rVV10", "starting_structure": "a calculated one from the Open Quantum Materials Database"}, "ground_state": {"method": "r²SCAN+rVV10", "program": "dft", "energy_above_hull_meV_per_atom": 0, "magnetic_order": "none"}, "notes_on_the_results": {"notes": ["The bands are r²SCAN's, corrected by a fit to HSE06's own levels at 52 k-points. Near the edges the fit misses a point that is left out of it by about 6 meV, on average.", "The bands have a gap of 0.32 eV, against a gap of 0.10 eV in r²SCAN with spin–orbit coupling. HSE06 was made self-consistent on a thin k-mesh, which can widen a narrow gap by about 0.05 eV.", "Within 0.3 eV of their bottom, the conduction bands have minima at a point near k = (0.73, 0.24, 0.17) (2 valleys), at a point near k = (0.74, 0.24, 0.17) (2 valleys), at the zone-boundary point k = (1, 0, −0.5) (one valley, 0.11 eV higher), at a point near k = (0.44, 0.25, −0.25) (2 valleys, 0.14 eV higher) and further off at other points. Here k is in the reciprocal axes of the conventional cell. Valleys with a barrier of under 15 meV between them count as one.", "The undoped crystal's own electrons and holes change the coefficient by 10 μV/K or more up to 10¹⁹ per cm³ at 600 K and up to 10²⁰ at 900 K, and the second set's often at heavier doping and lower temperature too. Those values, of which some even have their sign reversed, hang on the gap, and on giving electrons and holes the same relaxation time.", "The highest power factor is sought among the dopings of 10¹⁷ to 10²¹ per cm³ that give the coefficient the carriers' own sign, and leave the Fermi level within 0.5 eV of the gap. At 300 and 900 K it is still rising at one of those limits. At 300 K its coefficient is under 100 μV/K in size, so the carriers' own conduction of heat would leave a poor thermoelectric.", "The remaining notes are on the crystal's structure and ground state.", "The crystal's relaxation began in space group P-1 with 6 atoms in the primitive cell, and ended within 0.03 Å of the higher symmetry of space group C2/m.", "In r²SCAN+rVV10, a gap as narrow as this crystal's is often half the real one, or less."]}, "run_times": {"this_property": ["r²SCAN single point, 2 runs (6 atoms): 14 s (72 k-points) and 26 s (300 k-points) on 4 vCPUs.", "r²SCAN single point with band energies (6 atoms, 160 k-points, bands at 470 k-points): 14 s on 16 vCPUs (AMD EPYC).", "r²SCAN single point with band energies, 2 runs (6 atoms, 160 k-points): 16 s (bands at 38 k-points) and 18 s (bands at 45 k-points) on 4 vCPUs (AMD EPYC).", "r²SCAN+SOC single point with band energies, 9 runs (6 atoms, 128 k-points): from 7 s (bands at 16 k-points) to 35 s (bands at 152 k-points) on 16 vCPUs, summing to 2.9 min.", "Gaussian-process model of a hybrid's correction to the bands, 3 runs: 1 to 2 s each on 4 vCPUs (AMD EPYC), summing to 4 s.", "HSE06+SOC single point with band energies, 2 runs (6 atoms, 30 k-points, light settings): 81 s (bands at 20 k-points) and 2.1 min (bands at 16 k-points) on 16 vCPUs (Intel Xeon).", "BoltzTraP2, band interpolation and Boltzmann transport (6 atoms, 6 bands, 690 irreducible k-points): 12 s on 4 vCPUs (AMD EPYC).", "BoltzTraP2, band interpolation and search for valleys (6 atoms, 6 bands, 690 irreducible k-points): 11 s on 4 vCPUs (AMD EPYC).", "Together these used 1.9 vCPU-hours."]}}